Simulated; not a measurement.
{"series": "Ions by the loss of NH2 from Si(NH2)X3, in the gas", "what_changes": "the ligand X", "about": "These values are gathered from the members' own records, and the series may have further members that aren't given here. A pair of members is compared in the methods that have both. The methods disagree on it if two put it in opposite orders, each by more than any stated margin, and it's otherwise too close to tell if one is within that margin. Signs are counted likewise. A percentage is null where the mean size is within the margin. Agreement between methods doesn't show that they're right.", "quantities": [{"quantity": "the threshold at 0 K of dissociative attachment, with the electron on what is lost, in eV", "methods_and_checks": ["A threshold is the least energy that an electron has to bring for the parts at rest, with no barrier or resonance calculated, and a negative one means that the step gives out energy. Single points in PySCF, in a triple-zeta basis with diffuse functions (quadruple zeta for CCSD(T)), on ωB97X-D3(BJ) structures, with a shared spin–orbit shift and, unless the value is vertical, zero-point energy. A member may never have been made. Each ion has the lowest form that any start reached. Other isomers weren't searched for, and may lie lower. Thresholds of attachment aren't checked against measurements."], "members": [{"member": "e⁻ + SiH3(NH2) → SiH3 + NH2⁻ (X = H)", "ωB97M-V": 3.73, "PBE0-D3(BJ)": 3.63, "r²SCAN-D4": 3.52, "B2GP-PLYP-D3(BJ)": 3.66, "CCSD(T)": 3.61}, {"member": "e⁻ + SiMe3(NH2) → SiMe3 + NH2⁻ (X = Me)", "ωB97M-V": 4.05, "PBE0-D3(BJ)": 3.9, "r²SCAN-D4": 3.81, "B2GP-PLYP-D3(BJ)": 3.94, "CCSD(T)": 3.92}, {"member": "e⁻ + SiF3(NH2) → SiF3 + NH2⁻ (X = F)", "ωB97M-V": 4.48, "PBE0-D3(BJ)": 4.36, "r²SCAN-D4": 4.26, "B2GP-PLYP-D3(BJ)": 4.38, "CCSD(T)": 4.39}, {"member": "e⁻ + SiCl3(NH2) → SiCl3 + NH2⁻ (X = Cl)", "ωB97M-V": 4.07, "PBE0-D3(BJ)": 3.94, "r²SCAN-D4": 3.83, "B2GP-PLYP-D3(BJ)": 3.97, "CCSD(T)": 3.99}, {"member": "e⁻ + Si(NH2)(NMe2)3 → Si(NMe2)3 + NH2⁻ (X = NMe2, dimethylamido)", "ωB97M-V": 4.16, "PBE0-D3(BJ)": 3.99, "r²SCAN-D4": 3.86, "B2GP-PLYP-D3(BJ)": 4.04}, {"member": "e⁻ + Si(NH2)(OMe)3 → Si(OMe)3 + NH2⁻ (X = OMe, methoxo)", "ωB97M-V": 4.34, "PBE0-D3(BJ)": 4.19, "r²SCAN-D4": 4.08, "B2GP-PLYP-D3(BJ)": 4.23, "CCSD(T)": 4.24}], "agreement": {"margin": 0.05, "all methods": {"on_each_member's_sign": {"agree": 6, "disagree": 0}, "on_each_pair's_order": {"agree": 12, "disagree": 0, "too_close_to_tell": 3}}, "PBE0-D3(BJ) against ωB97M-V": {"on_each_member's_sign": {"agree": 6, "disagree": 0}, "on_each_pair's_order": {"agree": 13, "disagree": 0, "too_close_to_tell": 2}, "mean_difference": -0.137, "mean_absolute_difference_as_percent_of_the_mean_size": 3.3, "mean_absolute_difference_in_changes_between_members_as_percent_of_their_mean_size": 9.8}, "r²SCAN-D4 against ωB97M-V": {"on_each_member's_sign": {"agree": 6, "disagree": 0}, "on_each_pair's_order": {"agree": 12, "disagree": 0, "too_close_to_tell": 3}, "mean_difference": -0.245, "mean_absolute_difference_as_percent_of_the_mean_size": 5.9, "mean_absolute_difference_in_changes_between_members_as_percent_of_their_mean_size": 12.1}, "B2GP-PLYP-D3(BJ) against ωB97M-V": {"on_each_member's_sign": {"agree": 6, "disagree": 0}, "on_each_pair's_order": {"agree": 14, "disagree": 0, "too_close_to_tell": 1}, "mean_difference": -0.102, "mean_absolute_difference_as_percent_of_the_mean_size": 2.5, "mean_absolute_difference_in_changes_between_members_as_percent_of_their_mean_size": 6.2}, "CCSD(T) against ωB97M-V": {"on_each_member's_sign": {"agree": 5, "disagree": 0}, "on_each_pair's_order": {"agree": 9, "disagree": 0, "too_close_to_tell": 1}, "mean_difference": -0.104, "mean_absolute_difference_as_percent_of_the_mean_size": 2.5, "mean_absolute_difference_in_changes_between_members_as_percent_of_their_mean_size": 7.3}}}, {"quantity": "the threshold at 0 K of dissociative ionisation, in eV", "methods_and_checks": ["A threshold is the least energy that an electron has to bring for the parts at rest, with no barrier or resonance calculated, and a negative one means that the step gives out energy. Single points in PySCF, in a triple-zeta basis with diffuse functions (quadruple zeta for CCSD(T)), on ωB97X-D3(BJ) structures, with a shared spin–orbit shift and, unless the value is vertical, zero-point energy. A member may never have been made. Each ion has the lowest form that any start reached. Other isomers weren't searched for, and may lie lower. The check that follows covers only the members that are marked as within it. On 16 measured thresholds of dissociative ionisation (of halomethanes, three hydrides and three carbonyls), ωB97M-V is off by a mean of 0.25 eV (2.1%), which passes the limit of 3% that was set beforehand, as do its trends."], "members": [{"member": "e⁻ + SiH3(NH2) → SiH3⁺ + NH2 + 2 e⁻ (X = H)", "ωB97M-V": 12.37, "PBE0-D3(BJ)": 12.4, "r²SCAN-D4": 12.39, "B2GP-PLYP-D3(BJ)": 12.32, "CCSD(T)": 12.43}, {"member": "e⁻ + SiMe3(NH2) → SiMe3⁺ + NH2 + 2 e⁻ (X = Me)", "ωB97M-V": 10.77, "PBE0-D3(BJ)": 10.67, "r²SCAN-D4": 10.63, "B2GP-PLYP-D3(BJ)": 10.74, "CCSD(T)": 10.9}, {"member": "e⁻ + SiF3(NH2) → SiF3⁺ + NH2 + 2 e⁻ (X = F)", "ωB97M-V": 14.15, "PBE0-D3(BJ)": 14.14, "r²SCAN-D4": 14.04, "B2GP-PLYP-D3(BJ)": 14.13, "CCSD(T)": 14.19}, {"member": "e⁻ + SiCl3(NH2) → SiCl3⁺ + NH2 + 2 e⁻ (X = Cl)", "ωB97M-V": 12.49, "PBE0-D3(BJ)": 12.43, "r²SCAN-D4": 12.34, "B2GP-PLYP-D3(BJ)": 12.45, "CCSD(T)": 12.54}, {"member": "e⁻ + Si(NH2)(NMe2)3 → Si(NMe2)3⁺ + NH2 + 2 e⁻ (X = NMe2, dimethylamido)", "ωB97M-V": 9.61, "PBE0-D3(BJ)": 9.52, "r²SCAN-D4": 9.41, "B2GP-PLYP-D3(BJ)": 9.48}, {"member": "e⁻ + Si(NH2)(OMe)3 → Si(OMe)3⁺ + NH2 + 2 e⁻ (X = OMe, methoxo)", "ωB97M-V": 10.97, "PBE0-D3(BJ)": 10.9, "r²SCAN-D4": 10.83, "B2GP-PLYP-D3(BJ)": 10.85, "CCSD(T)": 10.99}], "agreement": {"margin": 0.05, "all methods": {"on_each_member's_sign": {"agree": 6, "disagree": 0}, "on_each_pair's_order": {"agree": 14, "disagree": 0, "too_close_to_tell": 1}}, "PBE0-D3(BJ) against ωB97M-V": {"on_each_member's_sign": {"agree": 6, "disagree": 0}, "on_each_pair's_order": {"agree": 14, "disagree": 0, "too_close_to_tell": 1}, "mean_difference": -0.05, "mean_absolute_difference_as_percent_of_the_mean_size": 0.5, "mean_absolute_difference_in_changes_between_members_as_percent_of_their_mean_size": 3.1}, "r²SCAN-D4 against ωB97M-V": {"on_each_member's_sign": {"agree": 6, "disagree": 0}, "on_each_pair's_order": {"agree": 14, "disagree": 0, "too_close_to_tell": 1}, "mean_difference": -0.12, "mean_absolute_difference_as_percent_of_the_mean_size": 1.1, "mean_absolute_difference_in_changes_between_members_as_percent_of_their_mean_size": 4.2}, "B2GP-PLYP-D3(BJ) against ωB97M-V": {"on_each_member's_sign": {"agree": 6, "disagree": 0}, "on_each_pair's_order": {"agree": 15, "disagree": 0}, "mean_difference": -0.065, "mean_absolute_difference_as_percent_of_the_mean_size": 0.6, "mean_absolute_difference_in_changes_between_members_as_percent_of_their_mean_size": 2.8}, "CCSD(T) against ωB97M-V": {"on_each_member's_sign": {"agree": 5, "disagree": 0}, "on_each_pair's_order": {"agree": 10, "disagree": 0}, "mean_difference": 0.06, "mean_absolute_difference_as_percent_of_the_mean_size": 0.5, "mean_absolute_difference_in_changes_between_members_as_percent_of_their_mean_size": 2.9}}}, {"quantity": "the threshold at 0 K of dissociative attachment, with the electron on what remains, in eV", "methods_and_checks": ["A threshold is the least energy that an electron has to bring for the parts at rest, with no barrier or resonance calculated, and a negative one means that the step gives out energy. Single points in PySCF, in a triple-zeta basis with diffuse functions (quadruple zeta for CCSD(T)), on ωB97X-D3(BJ) structures, with a shared spin–orbit shift and, unless the value is vertical, zero-point energy. A member may never have been made. Each ion has the lowest form that any start reached. Other isomers weren't searched for, and may lie lower. Thresholds of attachment aren't checked against measurements."], "members": [{"member": "e⁻ + SiH3(NH2) → SiH3⁻ + NH2 (X = H)", "ωB97M-V": 2.95, "PBE0-D3(BJ)": 2.86, "r²SCAN-D4": 2.78, "B2GP-PLYP-D3(BJ)": 3.06, "CCSD(T)": 2.96}, {"member": "e⁻ + SiMe3(NH2) → SiMe3⁻ + NH2 (X = Me)", "ωB97M-V": 3.8, "PBE0-D3(BJ)": 3.72, "r²SCAN-D4": 3.66, "B2GP-PLYP-D3(BJ)": 3.81, "CCSD(T)": 3.73}, {"member": "e⁻ + SiF3(NH2) → SiF3⁻ + NH2 (X = F)", "ωB97M-V": 2.61, "PBE0-D3(BJ)": 2.61, "r²SCAN-D4": 2.64, "B2GP-PLYP-D3(BJ)": 2.72, "CCSD(T)": 2.73}, {"member": "e⁻ + SiCl3(NH2) → SiCl3⁻ + NH2 (X = Cl)", "ωB97M-V": 1.71, "PBE0-D3(BJ)": 1.69, "r²SCAN-D4": 1.67, "B2GP-PLYP-D3(BJ)": 1.77, "CCSD(T)": 1.8}, {"member": "e⁻ + Si(NH2)(NMe2)3 → Si(NMe2)3⁻ + NH2 (X = NMe2, dimethylamido)", "ωB97M-V": 3.7, "PBE0-D3(BJ)": 3.64, "r²SCAN-D4": 3.52, "B2GP-PLYP-D3(BJ)": 3.75}, {"member": "e⁻ + Si(NH2)(OMe)3 → Si(OMe)3⁻ + NH2 (X = OMe, methoxo)", "ωB97M-V": 3.48, "PBE0-D3(BJ)": 3.43, "r²SCAN-D4": 3.39, "B2GP-PLYP-D3(BJ)": 3.57, "CCSD(T)": 3.53}], "agreement": {"margin": 0.05, "all methods": {"on_each_member's_sign": {"agree": 6, "disagree": 0}, "on_each_pair's_order": {"agree": 15, "disagree": 0}}, "PBE0-D3(BJ) against ωB97M-V": {"on_each_member's_sign": {"agree": 6, "disagree": 0}, "on_each_pair's_order": {"agree": 15, "disagree": 0}, "mean_difference": -0.05, "mean_absolute_difference_as_percent_of_the_mean_size": 1.6, "mean_absolute_difference_in_changes_between_members_as_percent_of_their_mean_size": 4.5}, "r²SCAN-D4 against ωB97M-V": {"on_each_member's_sign": {"agree": 6, "disagree": 0}, "on_each_pair's_order": {"agree": 15, "disagree": 0}, "mean_difference": -0.0983, "mean_absolute_difference_as_percent_of_the_mean_size": 3.6, "mean_absolute_difference_in_changes_between_members_as_percent_of_their_mean_size": 10.5}, "B2GP-PLYP-D3(BJ) against ωB97M-V": {"on_each_member's_sign": {"agree": 6, "disagree": 0}, "on_each_pair's_order": {"agree": 15, "disagree": 0}, "mean_difference": 0.0717, "mean_absolute_difference_as_percent_of_the_mean_size": 2.4, "mean_absolute_difference_in_changes_between_members_as_percent_of_their_mean_size": 5.0}, "CCSD(T) against ωB97M-V": {"on_each_member's_sign": {"agree": 5, "disagree": 0}, "on_each_pair's_order": {"agree": 10, "disagree": 0}, "mean_difference": 0.04, "mean_absolute_difference_as_percent_of_the_mean_size": 2.3, "mean_absolute_difference_in_changes_between_members_as_percent_of_their_mean_size": 9.1}}}]}